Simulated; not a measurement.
{"formula": "Ca2AlRhO6", "space_group": "C2/m", "property": "relaxed structure and formation energy", "method": {"name": "r²SCAN", "program": "dft", "known_error": "On oxides and halides in our tests, it missed measured formation enthalpies by 0.07 eV per atom and volumes by 1% on average. Its competing phases and elements may have used any of our builds. Put on one zero, their energies agreed within 0.13 meV per atom in nine of ten, but about one magnetic run in fifty ended in another state."}, "notes": ["A learned potential took the relaxation's first steps, and DFT finished it. No distortion of lower symmetry was looked for, except any that an order of spins or orbitals brings, so the crystal may be unstable against one.", "The hull is built from a list of measured and predicted phases of these elements, in the same method. Most of those were relaxed by a learned potential and then loosely by DFT, which in a few left the potential's cell as it was.", "In our tests the cohesive energies of 22 transition metals missed by 0.4 eV per atom on average, and a compound carries its elements' errors in proportion.", "The states at the Fermi level are averaged over about 0.1 eV.", "A label such as O1 counts that element's sites, in the structure's order.", "The formation energy is relative to fcc Ca, fcc Al, fcc Rh and O₂ molecules.", "Our list of phases has no other structure of this formula, so none was compared.", "Without a U, r²SCAN can turn an insulating oxide or halide with moments into a metal.", "The calculation leaves out spin–orbit coupling, which is strong on Rh, and can change or remove the moments, and with them the order and any gap.", "r²SCAN can give a metal moments that are too large, or that the real one lacks, and can choose the wrong order."], "values": {"formation_energy_eV_per_atom": -2.425, "energy_above_hull_meV_per_atom": 36, "cohesive_energy_eV_per_atom": 5.45, "band_gap_eV": 0.0, "states_at_fermi_level_per_eV_per_atom": 0.32, "unenhanced_sommerfeld_coefficient_mJ_per_K2_per_mol_of_atoms": 0.76, "density_g_per_cm3": 4.75, "volume_Å3_per_atom": 10.69, "magnetic_order": "ferromagnetic", "kind_of_order_is_decided_in_this_method": true, "net_moment_μB_per_formula_unit": 2.0, "dimensions_of_bonding": 3, "is_polar": false, "nearest_neighbours_Å": {"Al–O": 1.89, "Rh–O": 1.95, "Ca–O": 2.3}, "neighbours": {"Ca": "11 O at 2.30 to 2.93 Å [1 more O at 3.07 Å]", "Al": "6 O at 1.89 Å [AlO₆ octahedron]", "Rh": "6 O at 1.95 Å [RhO₆ octahedron]", "O1": "1 Al at 1.89 Å, 1 Rh at 1.95 Å (Al–O–Rh 154°) and 3 Ca (1 at 2.30 and 2 at 2.70 Å)", "O2": "1 Al at 1.89 Å, 1 Rh at 1.95 Å (Al–O–Rh 160°) and 4 Ca (2 at 2.41, 1 at 2.92 and 1 at 2.93 Å)"}, "shortest_distances_of_other_pairs_Å": {"Ca–Rh": 3.23, "Ca–Al": 3.23, "Ca–Ca": 3.71, "Al–Rh": 3.74}, "lowest_mixture_of_other_formulas": [{"formula": "Ca5Rh3O12", "space_group": "P-62m", "share_of_atoms": 0.5, "formation_energy_eV_per_atom": -2.113, "structure_is_from": "our own calculations"}, {"formula": "CaAl2O4", "space_group": "P2_1/m", "share_of_atoms": 0.35, "formation_energy_eV_per_atom": -3.327, "structure_is_from": "the Materials Project"}, {"formula": "CaRhO3", "space_group": "Cmcm", "share_of_atoms": 0.125, "formation_energy_eV_per_atom": -1.919, "structure_is_from": "the Materials Project"}, {"formula": "O2", "space_group": "C2/m", "share_of_atoms": 0.025, "formation_energy_eV_per_atom": -0.028, "structure_is_from": "the Materials Project"}], "energy_above_that_mixture_meV_per_atom": 36}, "structure": {"cell": {"a": 9.208, "b": 5.317, "c": 5.376, "beta": 125.7}, "sites": [["Ca", "4i", 0.2507, 0, 0.7602], ["Al", "2a", 0, 0, 0], ["Rh", "2d", 0, 0.5, 0.5], ["O", "4i", 0.2455, 0, 0.3264], ["O", "8j", 0.0439, 0.246, 0.7981]], "relaxed_in": "r²SCAN", "before_relaxation": {"source": "a calculated one from the Alexandria database", "space_group": "C2/m", "cell": {"a": 9.322, "b": 5.387, "c": 5.438, "beta": 125.68}, "sites": [["Ca", "4i", 0.2508, 0, 0.7622], ["Al", "2a", 0, 0, 0], ["Rh", "2d", 0, 0.5, 0.5], ["O", "4i", 0.2441, 0, 0.3298], ["O", "8j", 0.0466, 0.2449, 0.802]]}}, "notes_on_the_results": {"notes": ["Through its 11 O, Ca shares faces with 4 Ca, 3 Al and 3 Rh, edges with 2 Ca, 1 Al and 1 Rh, and corners with 10 Ca. Through its 6 O, Al shares faces with 6 Ca, edges with 2 Ca, and corners with 6 Rh. Through its 6 O, Rh shares faces with 6 Ca, edges with 2 Ca, and corners with 6 Al."]}, "run_times": {"relaxation_and_ground_state": ["The learned potential PET-MAD, first guess at the structure, which DFT may not use (10 atoms): 10 s on 4 vCPUs (AMD EPYC).", "r²SCAN single point, 7 runs (10 atoms): from 9 s (108 k-points, spin-polarised) to 17 s (256 k-points, spin-polarised, light settings) on 4 vCPUs (AMD EPYC), summing to 83 s.", "r²SCAN single point, 10 runs (spin-polarised): from 7 s (20 atoms, 98 k-points, light settings) to 39 s (20 atoms, 500 k-points) on 16 vCPUs (AMD EPYC), summing to 2.5 min.", "r²SCAN relaxation, 3 runs (spin-polarised): from 14 s (10 atoms, 7×7×7 k-mesh, 5 steps) to 53 s (40 atoms, 100 k-points, 6 steps) on 16 vCPUs (AMD EPYC), summing to 89 s.", "r²SCAN single point with band energies, 2 runs (10 atoms, 10×10×10 k-mesh, spin-polarised): 18 s (bands at 13 k-points) and 25 s (bands at 552 k-points) on 16 vCPUs (AMD EPYC).", "Together these used 81 vCPU-minutes."]}}